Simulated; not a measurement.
{"formula": "Sn4SI6", "space_group": "C2/m", "property": "Mössbauer parameters", "of": {"nucleus": "119Sn"}, "method": {"name": "r²SCAN+rVV10", "program": "dft", "known_error": "In our tests its isomer shifts missed 27 measured ones by 0.12 mm/s on average, and its splittings were typically a quarter off, and too large for tin(II)."}, "notes": ["The parameters are for atoms at rest. Velocities are for the γ ray of 23.87 keV. The splitting has the sign of eQVzz, for the excited level's tabulated quadrupole moment Q of −132 mb (Stone, IAEA, INDC(NDS)-0833, 2021). A site's number counts its element's sites in the structure's order.", "The isomer shift is against CaSnO₃ or SnO₂, from the density at the nucleus by a straight line that is fitted to the measured shifts of 27 sites. How well it ranks similar crystals hasn't been tested.", "Spin–orbit coupling is left out, which can move the gradients at and beside Sn and I. In our tests it moved some heavy elements' by next to nothing, and Bi's in Bi₂Se₃ by over half.", "The remaining notes are on the crystal's structure and ground state.", "The gap of a halide in r²SCAN+rVV10 is typically 25 to 35% too narrow, by our tests.", "With spin–orbit coupling a gap in r²SCAN+rVV10 is usually too narrow, so it needn't be nearer the real one than the gap without."], "caution": "The crystal's structure or ground state is in some doubt; see the notes after the results.", "values": {"sites": {"Sn1": {"isomer_shift_mm_per_s": 4.0, "quadrupole_splitting_mm_per_s": -0.4, "Vzz_1e21_V_per_m2": 4.84, "asymmetry": 0.08, "Vzz_axis": "towards a neighbouring I"}, "Sn2": {"isomer_shift_mm_per_s": 3.57, "quadrupole_splitting_mm_per_s": 1.3, "Vzz_1e21_V_per_m2": -15.4, "asymmetry": 0.39, "Vzz_axis": "at 22° to its shortest bond (to S)"}, "Sn3": {"isomer_shift_mm_per_s": 3.78, "quadrupole_splitting_mm_per_s": 0.95, "Vzz_1e21_V_per_m2": -11.5, "asymmetry": 0.02, "Vzz_axis": "towards a neighbouring S"}, "Sn4": {"isomer_shift_mm_per_s": 3.9, "quadrupole_splitting_mm_per_s": 0.26, "Vzz_1e21_V_per_m2": -3.14, "asymmetry": 0.32, "Vzz_axis": "towards a neighbouring I"}}, "mean_isomer_shift_mm_per_s": 3.81}, "structure": {"cell": {"a": 14.187, "b": 4.409, "c": 25.246, "beta": 93.5}, "sites": [["Sn", "4i", 0.0359, 0, 0.2161], ["Sn", "4i", 0.1306, 0, 0.4834], ["Sn", "4i", 0.2048, 0, 0.6457], ["Sn", "4i", 0.2783, 0, 0.084], ["S", "4i", 0.2768, 0, 0.5518], ["I", "4i", 0.0611, 0, 0.899], ["I", "4i", 0.1377, 0, 0.3347], ["I", "4i", 0.3197, 0, 0.8179], ["I", "4i", 0.3568, 0, 0.9744], ["I", "4i", 0.3979, 0, 0.2519], ["I", "4i", 0.4307, 0, 0.4176]], "relaxed_in": "r²SCAN+rVV10", "starting_structure": "a measured one from the Crystallography Open Database"}, "ground_state": {"method": "r²SCAN+rVV10", "program": "dft", "energy_above_hull_meV_per_atom": 4, "magnetic_order": "none"}, "notes_on_the_results": {"notes": ["By Löwdin's projections, Sn1's valence shell holds 1.96 s and 1.70 p electrons, of which the p orbital along the axis of Vzz holds 0.54 electrons, and the two across it 0.58 each on average; Sn2's valence shell holds 1.87 s and 1.69 p electrons, of which the p orbital along the axis of Vzz holds 0.66 electrons, and the two across it 0.52 each on average; Sn3's valence shell holds 1.93 s and 1.67 p electrons, of which the p orbital along the axis of Vzz holds 0.60 electrons, and the two across it 0.53 each on average. These counts move charge from anions to cations, so they compare only between sites with like neighbours, and to about 0.03 electron. In our tests an imbalance of under 0.2 electron followed the gradient poorly. In a few test crystals an s electron was worth about +3.6 mm/s of shift, and a p electron −0.4.", "The remaining notes are on the crystal's structure and ground state.", "The ground state's band edges weren't searched for again with spin–orbit coupling, so its gap with that may be too wide."]}, "run_times": {"this_property": ["r²SCAN+rVV10 single point with electric field gradients (22 atoms, 48 k-points): 27 s on 16 vCPUs (AMD EPYC).", "r²SCAN+rVV10 single point (22 atoms, 48 k-points): 35 s on 16 vCPUs (AMD EPYC).", "Together these used 17 vCPU-minutes."]}}